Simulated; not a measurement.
{"formula": "Mg(BH4)2", "space_group": "P4_2nm", "property": "orbital make-up of the electronic states", "method": {"name": "r²SCAN, with Löwdin's projections of the states", "program": "our DFT code", "known_error": "In our tests on 61 crystals, our DFT code and VASP agreed within 0.05 eV on a centre and 1 point on a share nine times in ten, but another choice of orbitals often changes a share by 10 to 60% of itself, and typically moves a centre by 0.1 eV, or by 0.3 for an early metal's d and 0.7 for a metal's p."}, "notes": ["Our DFT code projects the states on free atoms' orbitals, made orthogonal by Löwdin's method, and our own script averages over energy, so counts and shares are approximate.", "A shell's centre is the mean energy of the middle 80% of its filled states, over all its element's atoms, and its marks are the means around their 10% and 90% points. Its count includes its share of the bonds, so a formally empty shell has one too.", "Energies are from the valence-band top, and states are counted down to −12 eV, or −17 for B 2p. A shell may have gaps between its marks, so its centre is a mean and needn't be a level. Weight in a distant band can pull a mark far out, and the centre too.", "The shares of the highest filled and the lowest empty state are means over any states that are degenerate with them. Those within 0.3 eV can differ, since a flatter band nearby can outweigh that state.", "The rest of the states lies in shells that aren't named, such as most elements' outer s, or in no orbital, as between the atoms. Most metals' empty p shells aren't projected on, so their neighbours' counts and shares take in part of that weight.", "The remaining notes are on the crystal's structure and ground state.", "The gap in r²SCAN is typically 20 to 30% too narrow, by our tests."], "structure": {"cell": {"a": 5.79, "c": 5.61}, "sites": [["Mg", "2a", 0, 0, 0], ["B", "4c", 0.2358, 0.2358, 0.2617], ["H", "4c", 0.2253, 0.2253, 0.4759], ["H", "4c", 0.3751, 0.3751, 0.185], ["H", "8d", 0.0476, 0.2986, 0.1888]], "relaxed_in": "r²SCAN", "starting_structure": "a calculated one from the Materials Project"}, "values": {"filled_shells": {"B 2p": {"electrons_per_atom": 2.9, "centre_eV": -1.21, "lower_mark_eV": -2.6, "upper_mark_eV": -0.2}, "H 1s": {"electrons_per_atom": 1.0, "centre_eV": -2.53, "lower_mark_eV": -6.9, "upper_mark_eV": -0.3}}, "shares_within_0.3_eV_of_the_valence_band_top_percent": {"B 2p": 51, "H 1s": 48, "the rest": 1}, "shares_within_0.3_eV_of_the_conduction_band_bottom_percent": {"H 1s": 32, "B 2p": 29, "the rest": 39}, "shares_of_the_highest_filled_state_percent": {"B 2p": 52, "H 1s": 48, "the rest": 1}, "shares_of_the_lowest_empty_state_percent": {"H 1s": 32, "B 2p": 30, "the rest": 38}}, "ground_state": {"method": "r²SCAN", "program": "our DFT code", "energy_above_hull_meV_per_atom": 31, "magnetic_order": "none"}, "notes_on_the_results": {"notes": ["The remaining notes are on the crystal's structure and ground state.", "The crystal lies 31 meV per atom above another structure of this formula, one from the Materials Project in space group I-4m2."]}, "run_times": {"this_property": ["Our DFT code, r²SCAN single point with density of states (22 atoms, 5×5×5 k-mesh, 10×10×10 k-mesh for the density of states): 12 s on 16 vCPUs (AMD EPYC)."]}}